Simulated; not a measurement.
{"formula": "HgCdO2", "space_group": "C2/m", "property": "surface energy and band edges", "of": {"face": "(3 1 -1)", "termination": "O, with HgCd at 0.13 Å beneath it as cut"}, "method": {"name": "r²SCAN on a slab, with HSE06 for the band edges that are marked so", "program": "dft", "known_error": "In our tests on ten faces, ionisation energies were on average 0.4 eV off in HSE06 and 0.8 in r²SCAN, and up to 1.1 and 1.7 too low (MgO), and seven faces' affinities 0.3 and 0.4 eV off on average, and up to 0.9 and 1.2; the surface energy is untested."}, "notes": ["The cut breaks 10.7 Cd–O (2.31 to 2.32 Å) bonds per nm², for the two new faces together.", "The slab is bare and stoichiometric. A learned potential (PET-OMat) chose its cut and starting positions, from which r²SCAN relaxed it, with its middle held. A reconstruction may have been missed.", "The values leave out spin–orbit coupling.", "The remaining notes are on the crystal's structure and ground state.", "The gap of an oxide of Zn, Cd, In or tetravalent Sn in r²SCAN is often half the real one."], "structure": {"cell": {"a": 6.043, "b": 3.476, "c": 6.297, "beta": 101.27}, "sites": [["Hg", "2a", 0, 0, 0], ["Cd", "2d", 0, 0.5, 0.5], ["O", "4i", 0.129, 0, 0.3139]], "relaxed_in": "r²SCAN", "starting_structure": "a calculated one from the Materials Project", "slab": {"atoms": 40, "thickness_A": 17.3, "surface_cell": {"a": 6.03, "b": 6.66, "gamma": 68.9}}}, "values": {"surface_energy_J_per_m2": 0.56, "ionisation_energy_eV": 5.4, "electron_affinity_eV": 4.45, "ionisation_energy_hse06_eV": 6.03, "electron_affinity_hse06_eV": 4.1, "gap_at_face_eV": 0.95, "tensile_surface_stress_averaged_over_directions_N_per_m": 0.2, "outer_atoms_move_out_from_slab_middle_A": {"O": -0.01}}, "ground_state": {"method": "r²SCAN", "program": "dft", "energy_above_hull_meV_per_atom": 0, "magnetic_order": "none"}, "run_times": {"this_property": ["The learned potential PET-OMat, screening and relaxations of candidate slabs, 3 runs (at most 128 atoms): from 30 s (1 face) to 4.9 min (15 faces) on 16 vCPUs, summing to 6.3 min.", "r²SCAN relaxation in a fixed cell, 6 runs (cell with vacuum): from 43 s (24 atoms, 28 k-points, 4 steps) to 1.8 min (28 atoms, 16 k-points, 4 steps) on 16 vCPUs, summing to 7.5 min.", "r²SCAN single point, 6 runs (cell with vacuum): from 21 s (28 atoms, 25 k-points) to 61 s (32 atoms, 45 k-points) on 16 vCPUs, summing to 4.5 min.", "r²SCAN single point, 6 runs: from 14 s (4 atoms, 540 k-points) to 48 s (28 atoms, 9 k-points, cell with vacuum) on 4 vCPUs, summing to 2.9 min.", "r²SCAN single point with band energies, 3 runs (cell with vacuum): from 64 s (32 atoms, 45 k-points, bands at 28 k-points) to 1.9 min (40 atoms, 25 k-points, bands at 20 k-points) on 16 vCPUs (Intel Xeon), summing to 4.7 min.", "r²SCAN single point with band energies, 2 runs (4 atoms, bands at 1 k-point): 6 s (240 k-points) and 6 s (288 k-points) on 4 vCPUs (Intel Xeon).", "HSE06 single point with band energies (4 atoms, 240 k-points, bands at 1 k-point): 42 s on 16 vCPUs (Intel Xeon).", "HSE06 single point, 3 runs (cell with vacuum): from 5.2 min (24 atoms, 15 k-points) to 7.9 min (28 atoms, 9 k-points) on 16 vCPUs (Intel Xeon), summing to 20 min.", "Together these used 12 vCPU-hours.", "These runs were for 3 cuts of its faces together."]}}